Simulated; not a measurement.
{"formula": "MgTe", "space_group": "P6_3/mmc", "property": "surface energy and band edges", "of": {"face": "(1 0 -1 0)", "termination": "Te, with 2 Mg at 1.21 Å beneath it as cut"}, "method": {"name": "r²SCAN+rVV10 on a slab, with HSE06 for the band edges that are marked so", "program": "dft", "known_error": "In our tests on ten faces, ionisation energies were on average 0.4 eV off in HSE06 and 0.8 in r²SCAN, and up to 1.1 and 1.7 too low (MgO), and seven faces' affinities 0.3 and 0.4 eV off on average, and up to 0.9 and 1.2; the surface energy is untested."}, "notes": ["The cut breaks 14.0 Mg–Te (2.96 Å) bonds per nm², for the two new faces together.", "The slab is bare and stoichiometric. A learned potential (PET-OMat) chose its cut and starting positions, from which r²SCAN+rVV10 relaxed it, with its middle held. A reconstruction may have been missed.", "The remaining notes are on the crystal's structure and ground state.", "The gap in r²SCAN+rVV10 is typically 20 to 30% too narrow, by our tests.", "With spin–orbit coupling a gap in r²SCAN+rVV10 is usually too narrow, so it needn't be nearer the real one than the gap without."], "caution": "The crystal's structure or ground state is in some doubt; see the notes after the results.", "structure": {"cell": {"a": 4.191, "c": 6.839}, "sites": [["Mg", "2a", 0, 0, 0], ["Te", "2c", "1/3", "2/3", 0.25]], "relaxed_in": "r²SCAN+rVV10", "starting_structure": "a calculated one from the Open Quantum Materials Database", "slab": {"atoms": 24, "thickness_A": 21.8, "surface_cell": {"a": 4.19, "b": 6.84, "gamma": 90.0}}}, "values": {"surface_energy_J_per_m2": 0.62, "ionisation_energy_eV": 5.94, "electron_affinity_eV": 4.56, "ionisation_energy_hse06_eV": 6.09, "electron_affinity_hse06_eV": 4.58, "gap_at_face_eV": 1.38, "tensile_surface_stress_averaged_over_directions_N_per_m": 0.7, "outer_atoms_move_out_from_slab_middle_A": {"Te": 0.06}}, "ground_state": {"method": "r²SCAN+rVV10", "program": "dft", "energy_above_hull_meV_per_atom": 23, "magnetic_order": "none"}, "notes_on_the_results": {"notes": ["The values leave out spin–orbit coupling, which takes the crystal's gap from 1.38 to 1.13 eV, and can move both band edges.", "The remaining notes are on the crystal's structure and ground state.", "The crystal lies 23 meV per atom above another structure of this formula, a measured one (COD 1538744) in space group P6_3mc."]}, "run_times": {"this_property": ["The learned potential PET-OMat, first guess at the structure, which DFT may not use (4 atoms): 11 s on 4 vCPUs (AMD EPYC).", "The learned potential PET-OMat, screening and relaxations of candidate slabs, 3 runs (at most 128 atoms): from 18 s (1 face) to 2.1 min (13 faces) on 16 vCPUs, summing to 2.9 min.", "r²SCAN+rVV10 relaxation in a fixed cell, 6 runs (cell with vacuum): from 9 s (16 atoms, 12 k-points, 5 steps) to 32 s (48 atoms, 6 k-points, 4 steps) on 16 vCPUs (AMD EPYC), summing to 1.8 min.", "r²SCAN+rVV10 single point, 4 runs (cell with vacuum): from 7 s (24 atoms, 15 k-points) to 31 s (48 atoms, 6 k-points) on 16 vCPUs, summing to 71 s.", "r²SCAN+rVV10 single point, 8 runs: from 8 s (4 atoms, 105 k-points) to 47 s (32 atoms, 4 k-points, cell with vacuum) on 4 vCPUs (AMD EPYC), summing to 2.6 min.", "r²SCAN+rVV10 single point with band energies, 3 runs (cell with vacuum): from 15 s (24 atoms, 15 k-points, bands at 26 k-points) to 49 s (48 atoms, 6 k-points, bands at 14 k-points) on 16 vCPUs (AMD EPYC), summing to 99 s.", "r²SCAN+rVV10 single point with band energies, 2 runs (4 atoms, bands at 1 k-point): 7 s (75 k-points) and 8 s (196 k-points) on 4 vCPUs (AMD EPYC).", "HSE06 single point with band energies (4 atoms, 196 k-points, bands at 2 k-points): 11 s on 16 vCPUs (AMD EPYC).", "HSE06 single point, 3 runs (cell with vacuum): from 81 s (16 atoms, 6 k-points) to 15 min (32 atoms, 4 k-points) on 16 vCPUs (AMD EPYC), summing to 21 min.", "Together these used 7.9 vCPU-hours.", "These runs were for 3 cuts of its faces together."]}}